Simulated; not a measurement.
{"material": "amorphous As₄₇Ge₂₂Se₃₁", "nominal_atomic_percent": {"As": 47.0, "Ge": 22.0, "Se": 31.0}, "how_its_cells_were_made": "A learned potential (a NEP) cooled 6 melts of about 100 atoms (starting temperature 1200 K) at 0.7 K/ps, under 0.3 GPa, and another, PET-MAD, annealed them. VASP, in r²SCAN+rVV10 without spin, then relaxed each glass's atoms and volume at 0 K. The melts were cooled under a load, which was chosen to bring six trial glasses near their measured densities. So fast a quench leaves more disorder than a real glass has, and the composition may really crystallise or unmix.", "cell": "Number 2 of 6. One cell's values scatter about the glass's.", "atoms_in_the_cell": {"As": 48, "Ge": 22, "Se": 31}, "structure": {"method": "A learned potential's quench, last relaxed in r²SCAN+rVV10 by our DFT code.", "cubic_cell_side_angstrom": 13.964, "positions_angstrom": {"As": [[3.53, 5.82, 8.32], [9.15, 7.11, 11.46], [5.69, 10.68, 7.11], [4.9, 3.79, 11.42], [3.37, 5.61, 10.74], [3.84, 13.59, 7.97], [11.91, 11.16, 13.18], [1.15, 11.19, 13.95], [12.84, 11.31, 8.98], [11.14, 7.33, 10.03], [7.76, 0.04, 7.74], [1.44, 11.47, 5.91], [10.28, 1.23, 0.16], [2.58, 6.01, 4.52], [1.06, 0.66, 8.3], [3.14, 11.36, 2.94], [11.78, 9.62, 1.2], [11.51, 12.02, 4.22], [2.24, 13.11, 4.33], [7.44, 5.63, 6.34], [4.73, 1.9, 8.55], [8.14, 10.62, 6.76], [3.77, 9.86, 11.5], [0.64, 11.43, 10.7], [6.65, 3.95, 9.67], [12.8, 13.13, 2.41], [12.06, 7.62, 13.68], [2.47, 10.35, 9.4], [4.46, 0.34, 5.69], [0.18, 10.0, 2.08], [6.37, 1.79, 6.71], [11.64, 4.44, 12.91], [11.85, 1.38, 2.75], [11.67, 13.49, 6.22], [6.9, 7.7, 5.06], [1.99, 0.61, 1.05], [8.28, 12.86, 5.63], [0.63, 6.67, 11.62], [9.76, 1.38, 11.74], [9.21, 8.48, 5.54], [2.0, 9.07, 13.03], [10.06, 6.22, 13.61], [3.15, 12.41, 0.68], [13.65, 5.7, 13.72], [13.56, 2.74, 1.62], [7.81, 6.81, 2.9], [5.98, 12.48, 8.72], [12.77, 8.42, 11.46]], "Ge": [[8.19, 0.37, 1.15], [13.8, 12.85, 7.25], [2.3, 1.9, 12.84], [10.38, 4.05, 3.53], [1.2, 13.82, 10.59], [5.63, 2.03, 1.64], [11.83, 5.07, 10.54], [3.16, 3.54, 7.46], [5.16, 5.14, 13.51], [6.04, 9.72, 1.28], [0.6, 3.08, 7.6], [5.96, 5.86, 8.31], [4.78, 7.64, 11.06], [5.89, 12.35, 5.29], [0.95, 8.0, 6.61], [9.63, 12.06, 10.48], [10.99, 12.88, 0.72], [8.63, 4.76, 10.74], [13.5, 10.61, 4.62], [1.04, 3.75, 3.39], [12.28, 1.63, 5.11], [2.97, 7.75, 0.97]], "Se": [[4.71, 8.04, 2.54], [0.14, 4.91, 9.99], [8.47, 3.21, 12.61], [6.16, 0.54, 13.84], [2.9, 5.42, 0.36], [0.99, 8.45, 8.98], [12.73, 4.79, 2.72], [8.26, 9.02, 2.13], [6.38, 7.99, 9.35], [9.81, 10.41, 12.25], [3.4, 0.11, 11.41], [7.41, 1.43, 3.15], [11.66, 13.19, 9.99], [11.0, 3.46, 5.88], [6.09, 7.29, 13.07], [2.96, 8.38, 5.5], [12.76, 8.67, 5.76], [9.3, 6.88, 7.33], [8.04, 13.67, 11.23], [0.68, 2.06, 5.27], [10.26, 3.83, 9.26], [3.49, 1.68, 2.62], [0.71, 5.68, 6.04], [5.58, 11.8, 2.96], [0.0, 0.97, 12.3], [6.39, 4.27, 1.37], [0.9, 7.72, 2.24], [4.15, 4.32, 5.33], [10.12, 6.57, 3.61], [9.2, 10.32, 8.89], [8.91, 12.15, 1.68]]}}, "density": {"method": "The volume that VASP's r²SCAN+rVV10 gave after the learned potential's quench.", "known_error": "It was about 4% under the measured density in 32 chalcogenide glasses and films.", "g_per_cm3": 4.66}, "thermal_conductivity": {"method": "Calculated by the harmonic theory of Allen and Feldman, in r²SCAN+rVV10 without spin, by our plane-wave PAW DFT code. That relaxed the cell's atoms again at its volume, to 0.003 eV/Å, and found its force constants by perturbation theory, at 300 eV and Γ. They were interpolated to 4×4×4 wavevectors. The long-ranged forces of the Born charges are left out in this cell, where the filled and empty levels at that k-point, which may be a defect's, lie within 0.5 eV, and the levels there are smeared by 0.05 eV. A mode's diffusivity sums its couplings to the others by the heat flux, and we gave that sum's delta function a Gaussian's standard deviation of 0.45 meV, which is four spacings of the lower half of the modes. The modes have Bose–Einstein statistics, and the structure is frozen at every temperature. Anharmonicity, the long free paths of sound waves, any electrons' heat and a film's interfaces are left out.", "known_error": "It usually reads low, and it failed its check on changes. For about 35 chalcogenide glasses and films at room temperature, it gave a median of about 0.75 of the measured value, and 0.6 to 1.15 for eight in ten. Most bulk selenides read about 0.7, as did Ge₂Sb₂Te₅, the best-measured film, while one laboratory's films and two Te-rich glasses mostly read high. It followed the changes among bulk Ge–Ga–Se glasses, but among like tellurides it did worse than assuming none. Other temperatures are unchecked, and many such glasses soften or crystallise below 600 K.", "at_300_k_w_per_m_k": 0.169, "along_x_y_and_z_at_300_k_w_per_m_k": [0.157, 0.184, 0.167], "by_temperature_w_per_m_k": {"100 K": 0.15, "150 K": 0.161, "200 K": 0.166, "250 K": 0.168, "300 K": 0.169, "400 K": 0.171, "500 K": 0.171, "600 K": 0.172}}, "run_times": ["r²SCAN+rVV10 relaxation, perturbation theory and Allen–Feldman sums in our DFT code (101 atoms): 882 s on 16 vCPUs (AMD EPYC)."]}